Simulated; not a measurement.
{"title": "Selective deposition: H₂ [hydrogen] on what Ru(acac)₃ [tris(acetylacetonato)ruthenium] leaves on amorphous WO₃ with 4.1 OH per nm² (a model of tungsten's native oxide)", "notation": "A star marks what is bound to the surface. acac is acetylacetonato. Where an atom is called the face's, it may be the fragment's.", "series": [{"series": "Selective deposition: H₂ [hydrogen] on what Ru(acac)₃ [tris(acetylacetonato)ruthenium] leaves on each surface", "what_changes": "the surface"}, {"series": "Selective deposition: H₂ [hydrogen] on what each precursor leaves on amorphous WO₃ with 4.1 OH per nm² (a model of tungsten's native oxide)", "what_changes": "the precursor"}, {"series": "Selective deposition: each co-reactant on what Ru(acac)₃ [tris(acetylacetonato)ruthenium] leaves on amorphous WO₃ with 4.1 OH per nm² (a model of tungsten's native oxide)", "what_changes": "the co-reactant"}], "method": {"slab": "The slab is a free film of fixed area, which a learned potential quenched from the melt, gave three split water molecules on top, and annealed. r²SCAN+rVV10 then relaxed it, and found no lower form in three anneals of 2 ps from 700 K. Its lower part is held, and its back is bare. It carries the product of the fastest first reaction that was found, O–H* + Ru(acac)₃ → O–Ru(acac)₂* + Hacac. For this record DFT relaxed all but the 41 held atoms of the slab's 133 (RuW₂₄C₁₀H₁₉O₇₉), in a periodic cell of 13.00 by 13.00 Å at 120° (1.46 nm²) that is 30 Å high.", "dft": "Plane-wave PAW DFT, with a cutoff of 540 eV (around which the plane waves fade out), the Γ point alone, Gaussian smearing of 0.01 eV and a dipole correction. Each gas is one molecule in a box, at the same cutoff. Structures were converged on r²SCAN+rVV10's own forces, to 0.03 eV/Å unless a doubt says otherwise, by our optimiser, in which a learned potential only chooses the next point. Each energy is then a single point with a search for lower electronic states, magnetic ones included. The values in HSE06-D3(BJ), optB88-vdW and rev-vdW-DF2 are such single points on r²SCAN+rVV10's structures, and not those methods' own minima or saddles. ωB97M-V was run only where r²SCAN+rVV10 gives the slab a gap of over 1.2 eV in all the states concerned.", "search_for_poses": "The bound state is the lowest unreacted one that the searches for reactions met, so only places near the reacting sites were tried.", "search_for_reactions": "The sorts of reaction were chosen by rule, from the molecule's groups and the face's sites. Each was searched with the potential PET-MAD (PET-MAD-S 1.6, learned from r²SCAN without spin), with D3(BJ) added, from many docked starts at a few sites of each kind, by climbing from half-made bonds and by driving them. A second search with a learned potential proposed further paths. DFT followed the likeliest paths of the likeliest sorts, going by their tops and by how firmly their products are held. A product is its own path's, and a lower one may lie at another site. No barrier was searched for between the gas, the bound state and a path's own start. A lower path, or another reaction altogether, may exist.", "warnings": "The optimiser's points go through the program's interface for dynamics, which can warn of a trajectory's energy whenever the search jumps to an unrelated structure. A real change of electronic state at a given structure shows against its single point, and is then listed as a doubt.", "states": "All of these are r²SCAN+rVV10's, unless a key names another method. An atom's number is its place in the cell, and a bonded neighbour is any atom within about 1.3 times the sum of the covalent radii, which at a saddle can be a mere contact. An imaginary wavenumber is from DFT's curvature along a direction that the optimiser's model gave, so its size is a lower limit. Atoms' moments are Hirshfeld's. A slab's gap and edges are those of the whole thin slab at its k-points, surface states and underside included, so they aren't the material's own. Where a molecule has no bound empty level, its LUMO is a state of its box. The dipole is the whole cell's, and is positive where its positive end is on top. Positions are those of the molecule and the atoms that hold it, with the vacuum along +z."}, "known_errors": ["This method's transition states missed our check against measurements: r²SCAN+rVV10 put 18 of 19, mostly of small molecules on silicon and metals, lower against the gas than experiments do, and was off by 0.38 eV on average (76% of their mean size, or 3.7 decades in a rate at 250 °C), and rev-vdW-DF2 by 0.30 eV (59%). A second check judged r²SCAN+rVV10's mean errors by pass marks that we fixed beforehand. Its measurements are mostly of small molecules, and its desorptions mostly of weakly bound ones, near 200 K. The 55 free-energy barriers to desorption from metals were 22% off, mostly too high, which passes, but is no better than guessing one value for all (rev-vdW-DF2 was 30% off, mostly too low, and misses). Without Au and Ag r²SCAN+rVV10's error is 32%, which would miss. The 31 on bare oxides and graphite were 18% off, which passes (rev-vdW-DF2 was 29% off, and misses). The 20 prefactors of desorption were 1.5 decades off, mostly too high, which only just passes, but is no better than guessing one value for all. The 16 free-energy barriers to a first reaction on metals were 26% off, mostly too low, which misses (rev-vdW-DF2 was 26% off, mostly too low, and misses). The 14 free-energy barriers to a layer's decomposition on metals were 51% off, mostly too high, which misses, and is no better than guessing one value for all (rev-vdW-DF2 was 50% off, and misses). The worst was four times too high, in a perfect layer that left its fragments no free site, and 3 more layers gave no value. The 10 chances that a precursor reacts at a collision were 4.2 decades off, too high in 8, which misses, and is no better than guessing one value for all (rev-vdW-DF2 was 4.0 decades off, too high in 8, and misses). About half of those references are our estimates from the dose that saturates a face, whereas the calculation is for its best site. The 12 chances that H₂ or CH₄ reacts at a collision with a metal were 1.6 decades off, too high in 12, which passes (rev-vdW-DF2 was 1.0 decades off, too high in 10, and passes). The 43 full layers' densities were 27% off, which misses. On metals the outcome was right for 42 of 43 molecules that react on heating, and 18 of 27 that leave whole, which misses. Another 5 of its slowest cases hadn't ended. No rate was checked for a precursor of Mo, Ru or Hf, on a native oxide, or for any precursor on a layer.", "In r²SCAN+rVV10, 39 bound states moved by 0.02 eV on average (1% of the binding), and by 0.2 eV at most. The tops of 34 fastest reactions moved by 0.11 eV (11% of the barrier): four were lower by 0.1 to 0.5 eV, and three were higher, the worst by 0.8 and 1.2 eV. Once a slower reaction's top fell by 0.5 eV, which made it the fastest. Both searches share their potentials and their rules for sites, so they can miss the same path.", "Outside the rates, energies are electronic ones, extrapolated to no smearing, with no zero-point, thermal or entropy terms and no spin–orbit coupling. They hold for this slab and coverage, and the slab's size wasn't varied for this case.", "The face is one ideal slab, without steps, defects or impurities other than any that its description names, and it carries one such molecule in each cell.", "These are calculated steps on ideal slabs, and no forecast of whether or where a film grows, even where the methods agree. A rule that we built on such steps called 22 of 50 published cases of selective deposition rightly (44%), where always saying “no selectivity” gets 25."], "doubts": ["This is one patch of 1.5 nm² of one glass, whose sites differ from each other and from other patches'. All of its W is W(VI), where a real native oxide has lower oxides and the metal beneath it, which can take or give electrons.", "The fragment is taken as given. By r²SCAN+rVV10 at 250 °C and 10 Pa it forms at 10^2.6 s⁻¹ for each site. That first reaction has doubts of its own.", "Some of these results are doubtful; see the notes after them."], "binding": {"value": {"quantity": "adsorption energy, which is negative where it binds. With its sign turned it's the barrier to desorption, if none lies in the way of adsorption", "eV": {"r²SCAN+rVV10": -0.1, "HSE06-D3(BJ)": -0.1, "optB88-vdW": -0.12, "rev-vdW-DF2": -0.08}, "agreement": "The slab's 4 methods with dispersion agree on the sign, and span 0.04 eV, about a value near zero."}, "held_by": "no bond or hydrogen bond, going by distances", "shortest_distances_Å": {"its H to the face's O": 2.55}, "states": {"the surface alone": {"bonded_neighbours_Å": {"O24": "W37 1.78, W21 2.08", "C109": "H116 1.08, C110 1.39, C107 1.40"}, "bader_charges_e": {"O24": -1.05, "C109": -0.02}, "moments_muB": {"cell": 1.0, "Ru105": 0.76}, "gap_eV": {"r²SCAN+rVV10": 0.73, "HSE06-D3(BJ)": 1.62}, "band_edges_from_the_vacuum_eV": {"r²SCAN+rVV10": {"highest_filled": -4.87, "lowest_empty": -4.13}, "HSE06-D3(BJ)": {"highest_filled": -5.67, "lowest_empty": -4.05}}, "dipole_e_Å": 1.35}, "the free molecule": {"bonded_neighbours_Å": {"H134": "H135 0.74", "H135": "H134 0.74"}, "bader_charges_e": {"H134": 0.0, "H135": 0.0}, "homo_lumo_gap_eV": {"r²SCAN+rVV10": 10.91, "HSE06-D3(BJ)": 11.49}}, "the bound molecule": {"bonded_neighbours_Å": {"O24": "W37 1.78, W21 2.08", "C109": "H116 1.08, C110 1.39, C107 1.40", "H134": "H135 0.75", "H135": "H134 0.75"}, "bader_charges_e": {"O24": -1.06, "C109": -0.03, "H134": 0.01, "H135": -0.01, "sum over the atoms from the gas": 0.0}, "moments_muB": {"cell": 1.0, "Ru105": 0.76}, "gap_eV": {"r²SCAN+rVV10": 0.78, "HSE06-D3(BJ)": 1.69}, "dipole_e_Å": 1.42}}, "vibrations": {"method": "r²SCAN+rVV10, harmonic, with imaginary wavenumbers written as negative", "moving_atoms": "H2", "zero_point_energy_less_the_reactants_eV": 0.06, "wavenumbers_per_cm": [4371, 343, 239, 216, 166, 129]}, "positions_Å": "W21 -2.61 11.41 12.95; O24 -1.18 12.22 14.22; W37 0.32 13.19 14.31; C107 -0.78 7.39 17.92; C109 -0.87 8.44 18.85; C110 0.11 9.38 19.15; H116 -1.85 8.60 19.29; H134 -0.81 10.59 16.15; H135 -1.02 10.26 16.78"}, "notes_on_the_binding": ["HSE06-D3(BJ)'s values are less sure, since the program warned of the surface alone and the bound molecule (dispersion reference change)."], "reactions": [{"sort": "transfer of its hydrogen to the fragment's acac", "equation": "Ru(acac)₂* + H₂ → RuH(acac)* + Hacac", "outcome": "All the structures that it had calculated, on any proposed path, were then linked to their near neighbours. The top that is given is the highest structure on the lowest such chain from the whole molecule to a product of this sort, perhaps at another site. That product is the one given on the surface. The products apart are the first search's, at the same site. Any doubts or notes on a saddle or a path are the first search's.", "doubts": ["Its top is the highest structure on the lowest way through all that DFT's search calculated, and may be no true saddle.", "Some of these results are doubtful; see the notes after them."], "values": [{"quantity": "barrier, from the bound molecule to the approximate top", "eV": {"r²SCAN+rVV10": 1.44, "HSE06-D3(BJ)": 1.33, "optB88-vdW": 1.46, "rev-vdW-DF2": 1.49}, "agreement": "The slab's 4 methods with dispersion span 0.16 eV, or 11% of r²SCAN+rVV10's value."}, {"quantity": "energy of the approximate top, from the reactants apart", "eV": {"r²SCAN+rVV10": 1.34, "HSE06-D3(BJ)": 1.23, "optB88-vdW": 1.34, "rev-vdW-DF2": 1.41}, "agreement": "The slab's 4 methods with dispersion agree on the sign, and span 0.18 eV, or 13% of r²SCAN+rVV10's value."}, {"quantity": "reaction energy with all the products on the surface, from the reactants apart", "eV": {"r²SCAN+rVV10": 0.68, "HSE06-D3(BJ)": 0.51, "optB88-vdW": 0.79, "rev-vdW-DF2": 0.78}, "agreement": "The slab's 4 methods with dispersion agree on the sign, and span 0.28 eV, or 41% of r²SCAN+rVV10's value."}, {"quantity": "reaction energy with the by-product in the gas, from the reactants apart", "eV": {"r²SCAN+rVV10": 1.37, "HSE06-D3(BJ)": 1.27, "optB88-vdW": 1.55, "rev-vdW-DF2": 1.29}, "agreement": "The slab's 4 methods with dispersion agree on the sign, and span 0.28 eV, or 20% of r²SCAN+rVV10's value."}, {"quantity": "desorption energy of the by-product, which includes the surface's relaxation afterwards, with no barrier searched for", "eV": {"r²SCAN+rVV10": 0.69, "HSE06-D3(BJ)": 0.76, "optB88-vdW": 0.76, "rev-vdW-DF2": 0.52}, "agreement": "The slab's 4 methods with dispersion agree on the sign, and span 0.24 eV, or 35% of r²SCAN+rVV10's value."}], "notes": ["Where two minima follow each other on the path, the saddle between them wasn't located. They can differ in conformation or in bonding.", "HSE06-D3(BJ)'s values are less sure, since the program warned of the surface before the step, intermediate 1, the saddle, the path's end, the surface after the step, the approximate top and the products together on the surface (dispersion reference change)."], "states": [{"state": "the approximate top", "lengths_Å": {"H135–O112": 1.84, "Ru105–H134": 1.97, "H134–H135": 0.78, "Ru105–O108": 2.04, "Ru105–O112": 2.57}, "bonded_neighbours_Å": {"Ru105": "O54 1.92, O126 1.98, O78 2.01, O122 2.02, O108 2.04, H134 1.97, H135 1.99", "O108": "C107 1.28, Ru105 2.04", "O112": "C110 1.26", "H134": "H135 0.78, Ru105 1.97", "H135": "H134 0.78, Ru105 1.99"}, "bader_charges_e": {"Ru105": 1.7, "O108": -1.17, "O112": -1.18, "H134": -0.04, "H135": 0.09}, "moments_muB": {"cell": 1.0, "Ru105": 0.72, "O112": 0.13}, "gap_eV": {"r²SCAN+rVV10": 0.78, "HSE06-D3(BJ)": 1.57}, "dipole_e_Å": 1.27}, {"state": "the surface after the step", "is": "a minimum", "lengths_Å": {"Ru105–H134": 1.58}, "bonded_neighbours_Å": {"Ru105": "H134 1.58, O78 1.93, O122 1.95, O126 1.98, O4 2.13, O54 2.17", "H134": "Ru105 1.58"}, "bader_charges_e": {"Ru105": 1.52, "H134": -0.15}, "moments_muB": {"cell": 1.0, "Ru105": 0.9}, "gap_eV": {"r²SCAN+rVV10": 0.87, "HSE06-D3(BJ)": 1.64}, "band_edges_from_the_vacuum_eV": {"r²SCAN+rVV10": {"highest_filled": -5.17, "lowest_empty": -4.3}, "HSE06-D3(BJ)": {"highest_filled": -5.83, "lowest_empty": -4.18}}, "dipole_e_Å": 1.21, "other_bonds_since_the_reactants": "O4–Ru105 formed"}, {"state": "the products together on the surface", "bonded_neighbours_Å": {"Ru105": "H134 1.60, O122 1.97, O126 1.98, O108 2.00, O78 2.00, O54 2.08", "O108": "C107 1.26, Ru105 2.00", "O112": "H135 1.00, C110 1.33", "H134": "Ru105 1.60", "H135": "O112 1.00"}, "bader_charges_e": {"Ru105": 1.54, "O108": -1.17, "O112": -1.2, "H134": -0.24, "H135": 0.59}, "moments_muB": {"cell": 1.0, "Ru105": 0.81}, "gap_eV": {"r²SCAN+rVV10": 0.75, "HSE06-D3(BJ)": 1.59}, "dipole_e_Å": 1.42}], "positions_Å": {"the approximate top": "O54 2.80 6.82 16.13; O78 1.98 9.12 15.86; Ru105 2.15 7.99 17.51; C106 -1.83 6.32 17.75; C107 -0.80 7.40 17.78; O108 0.35 7.05 17.32; C109 -1.20 8.66 18.22; C110 -0.55 9.90 18.06; C111 -1.37 11.16 18.24; O112 0.66 10.07 17.74; H113 -2.42 6.32 18.66; H114 -2.52 6.49 16.92; H115 -1.37 5.34 17.61; H116 -2.23 8.71 18.53; H117 -1.60 11.56 17.24; H118 -0.78 11.91 18.76; H119 -2.31 10.97 18.75; O122 3.99 8.78 17.79; O126 2.45 6.49 18.76; H134 2.00 8.62 19.38; H135 1.71 9.24 19.00", "the surface after the step": "O4 -0.37 7.16 14.84; O54 2.41 6.66 16.07; O78 1.61 9.13 15.70; Ru105 0.62 7.76 16.63; O122 1.42 8.30 18.33; O126 -0.30 6.20 17.44; H134 -0.63 8.70 16.85"}, "notes_on_the_results": {"doubts": ["Its top has no imaginary vibration among the atoms that were moved, so it's very flat, or needs more of the face to move."]}}], "rates": {"about": "Rates are by transition-state theory, from each named method's energies on r²SCAN+rVV10's structures, with a value for each temperature. The spread is the range of the methods' logarithms. rev-vdW-DF2 and optB88-vdW are close kin, so their agreement shows little. Gases are ideal, with their translation, rigid rotation, symmetry number and spin. Calculated vibrations are r²SCAN+rVV10's harmonic ones, of the whole molecule and of the surface's light atoms that it engages. A small imaginary one counts as real, and any under 50 cm⁻¹ is raised to that. Estimated vibrations come from a rule of ours, which turns a gas's rigid motions into soft vibrations and is fitted to calculated ones, so their prefactors are only typical ones. On 919 calculated states, most of them outside that fit, it misses the free energy's thermal part by 12% on average (about 13-fold in a rate at 280 °C), and by far more with bulky ligands, so it's shifted to match a like calculated state where there is one. Where H₂ meets a precursor's fragment, the estimate for a top or an added product is instead the median of the like calculated ones, which misses those by 7% on average. Every site is taken to cover 0.2 nm², to match the calculated one, to ignore its neighbours and to trap each molecule that strikes it while it's empty. Desorption follows from that by detailed balance. “At once” marks a constant over kT/h, about 10¹³ s⁻¹, where this theory fails and no spread is given. A reaction's rate is how fast an unreacted site is converted for good, if that were its only reaction. A product can fall back until its by-product leaves, or until a further step uses it up, which is assumed to take a second. Only the time that a site spends unreacted is counted, so a rate can exceed that step's. The rate includes the wait for a molecule, so it can't exceed the collisions, and methods that all reach that limit may still differ on the barrier. Tunnelling, other conformers and a weakly bound molecule's free gliding are left out, so the spread isn't the whole error. These are single steps on an ideal face, and not rates of growth.", "celsius": [150, 250, 350, 450], "gas_pressure_Pa": 10, "log10_collisions_with_a_site_per_second": [5.3, 5.2, 5.2, 5.1], "the_whole_molecule": {"vibrations": "calculated", "entropy_of_adsorption_J_per_mol_K_at_250_C_and_1_bar": -81, "desorption": {"log10_rate_constant_per_second": {"r²SCAN+rVV10": ["at once", "at once", "at once", 13.2], "rev-vdW-DF2": ["at once", "at once", "at once", "at once"], "optB88-vdW": [12.9, 13.0, 13.0, 13.0], "HSE06-D3(BJ)": ["at once", "at once", "at once", 13.1]}}, "log10_share_of_sites_taken_if_it_did_not_react": {"r²SCAN+rVV10": [-7.9, -8.0, -8.0, -8.0], "rev-vdW-DF2": [-8.1, -8.2, -8.2, -8.1], "optB88-vdW": [-7.7, -7.8, -7.9, -7.9], "HSE06-D3(BJ)": [-7.9, -8.0, -8.0, -8.0], "spread": [0.4, 0.4, 0.3, 0.2]}}, "reactions": [{"equation": "Ru(acac)₂* + H₂ → RuH(acac)* + Hacac", "note": "An approximate top stands in for its transition state, so its rate is rough.", "vibrations": "calculated and estimated", "over_its_transition_state_from_the_bound_molecule": {"log10_prefactor_per_second_at_250_C": 10.8, "arrhenius_activation_energy_eV_at_250_C": {"r²SCAN+rVV10": 1.41, "rev-vdW-DF2": 1.46, "optB88-vdW": 1.43, "HSE06-D3(BJ)": 1.31}, "log10_rate_constant_per_second": {"r²SCAN+rVV10": [-6.0, -2.8, -0.6, 0.9], "rev-vdW-DF2": [-6.6, -3.3, -1.0, 0.6], "optB88-vdW": [-6.3, -3.0, -0.8, 0.8], "HSE06-D3(BJ)": [-4.8, -1.8, 0.2, 1.7], "spread": [1.8, 1.5, 1.2, 1.1]}}, "log10_reverse_rate_constant_per_second": {"r²SCAN+rVV10": [6.3, 7.6, 8.5, 9.1], "rev-vdW-DF2": [6.7, 7.9, 8.8, 9.4], "optB88-vdW": [7.6, 8.6, 9.3, 9.8], "HSE06-D3(BJ)": [5.6, 7.0, 8.0, 8.7], "spread": [2.0, 1.6, 1.3, 1.1]}, "desorption_of_its_by_product": {"log10_prefactor_per_second_at_250_C": 18.4, "arrhenius_activation_energy_eV_at_250_C": {"r²SCAN+rVV10": 0.57, "optB88-vdW": 0.65, "HSE06-D3(BJ)": 0.64}, "log10_rate_constant_per_second": {"r²SCAN+rVV10": [11.6, 12.9, "at once", "at once"], "rev-vdW-DF2": ["at once", "at once", "at once", "at once"], "optB88-vdW": [10.7, 12.2, "at once", "at once"], "HSE06-D3(BJ)": [10.7, 12.2, "at once", "at once"]}}, "log10_chance_that_a_colliding_molecule_reacts_before_it_leaves": {"r²SCAN+rVV10": [-19.2, -16.0, -13.8, -12.2], "rev-vdW-DF2": [-19.9, -16.6, -14.3, -12.7], "optB88-vdW": [-19.2, -16.0, -13.8, -12.2], "HSE06-D3(BJ)": [-17.9, -15.0, -13.0, -11.5], "spread": [2.0, 1.6, 1.3, 1.2]}, "log10_rate_per_site_per_second": {"r²SCAN+rVV10": [-13.9, -10.8, -8.7, -7.1], "rev-vdW-DF2": [-14.7, -11.4, -9.2, -7.5], "optB88-vdW": [-14.0, -10.8, -8.7, -7.1], "HSE06-D3(BJ)": [-12.7, -9.8, -7.8, -6.3], "spread": [2.0, 1.6, 1.4, 1.2]}}]}, "notes_on_the_results": {"doubts": ["D3's coefficients for W switch near these structures, by a step of about 0.13 eV for each such atom, so HSE06-D3(BJ)'s values are less sure."]}, "run_times": ["r²SCAN+rVV10 relaxation, with the learned potential PET-MAD choosing the steps, 10 runs (120 to 135 atoms): 318 to 2,686 s each on 16 vCPUs (AMD EPYC, Intel Xeon).", "r²SCAN+rVV10 single point, with a search for lower electronic states, 18 runs (120 to 135 atoms): 142 to 987 s each on 16 vCPUs (AMD EPYC, Intel Xeon).", "r²SCAN+rVV10 relaxation of a molecule in the DFT code, with the learned potential PET-MAD choosing the steps, 3 runs (2 to 15 atoms): 13 to 32 s each on 8 vCPUs (AMD EPYC).", "r²SCAN+rVV10 single point of a molecule in the DFT code, with a search for lower electronic states, 3 runs (2 to 15 atoms): 18 to 34 s each on 8 vCPUs (AMD EPYC).", "search for the step's paths with the learned potential PET-MAD and D3(BJ) (135 atoms): 2,708 s on 16 vCPUs (AMD EPYC).", "first guesses at the step's saddles with the learned potential PET-MAD and D3(BJ) (135 atoms): 635 s on 16 vCPUs (AMD EPYC).", "searches for saddles and their ends with a learned potential, and not DFT, 3 runs (135 atoms): 27 to 272 s each on one shared H100.", "turning groups about their bonds, with no energies: 3 s on 4 vCPUs (AMD EPYC).", "checks of the proposed structures with the learned potential PET-MAD and D3(BJ) (135 atoms): 870 s on 8 vCPUs (Intel Xeon).", "r²SCAN+rVV10 search for saddles and their ends in the DFT code, with the learned potential PET-MAD choosing the steps (135 atoms): 4,233 s on 32 vCPUs (AMD EPYC).", "r²SCAN+rVV10 search for saddles and their ends in the DFT code, with the learned potential PET-MAD choosing the steps, 3 runs (135 atoms): 5,146 to 19,658 s each on 16 vCPUs (AMD EPYC, Intel Xeon).", "anneals by molecular dynamics, and relaxations with a learned potential, and not DFT, 2 runs (120 atoms): 34 to 53 s each on one shared H100.", "rev-vdW-DF2 single point of a molecule in the DFT code, with a search for lower electronic states, 3 runs (2 to 15 atoms): 10 to 25 s each on 8 vCPUs (AMD EPYC).", "optB88-vdW single point of a molecule in the DFT code, with a search for lower electronic states, 3 runs (2 to 15 atoms): 10 to 25 s each on 8 vCPUs (AMD EPYC).", "HSE06-D3(BJ) single point of a molecule in the DFT code, with a search for lower electronic states, 3 runs (2 to 15 atoms): 9 to 31 s each on 8 vCPUs (AMD EPYC).", "rev-vdW-DF2 single point, with a search for lower electronic states, 3 runs (133 to 135 atoms): 96 to 290 s each on 16 vCPUs (AMD EPYC, Intel Xeon).", "optB88-vdW single point, with a search for lower electronic states, 3 runs (133 to 135 atoms): 79 to 231 s each on 16 vCPUs (AMD EPYC, Intel Xeon).", "HSE06-D3(BJ) single point, with a search for lower electronic states, 3 runs (133 to 135 atoms): 495 to 1,261 s each on 16 vCPUs (AMD EPYC, Intel Xeon).", "rev-vdW-DF2 single points on 4 structures in the DFT code, with a search for lower electronic states, 2 runs (135 atoms): 560 to 684 s each on 16 vCPUs (AMD EPYC, Intel Xeon).", "optB88-vdW single points on 4 structures in the DFT code, with a search for lower electronic states, 2 runs (135 atoms): 562 to 1,294 s each on 16 vCPUs (AMD EPYC, Intel Xeon).", "HSE06-D3(BJ) single points on 4 structures in the DFT code, with a search for lower electronic states, 2 runs (135 atoms): 2,470 to 2,809 s each on 16 vCPUs (AMD EPYC).", "r²SCAN+rVV10 force constants by finite differences in the DFT code, 17 runs (120 to 135 atoms): 281 to 4,735 s each on 16 vCPUs (AMD EPYC, Intel Xeon).", "r²SCAN+rVV10 force constants by finite differences in the DFT code, 2 runs (2 to 15 atoms): 25 to 361 s each on 8 vCPUs (AMD EPYC)."]}